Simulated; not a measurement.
{"formula": "CoTeO4", "space_group": "P2_1/c", "property": "effective masses", "method": {"name": "r²SCAN+U without spin–orbit coupling or phonons, as the bare bands' conductivity masses, averaged over each edge's carriers at 300 K", "program": "The DFT code and BoltzTraP2 26.3.1"}, "notes": ["A carrier's mass is the harmonic mean over directions.", "The distance to the next band is the least at one k-point, among the states within 0.1 eV of the edge.", "The moments are held in their order, which a real crystal may have lost at 300 K. Another order, even of nearly the same energy, can halve or double a heavy mass.", "These masses can depend strongly on the U, and with the same U two codes differed by a quarter in one of our tests. Real carriers in such a crystal may hop as small polarons, which are left out.", "The remaining notes are on the crystal's structure and ground state.", "In our tests on oxides, the gap in r²SCAN with a U missed measured ones by 0.5 eV on average, and was about as often too wide as too narrow.", "r²SCAN+U can choose the wrong magnetic order, or give one to a crystal that really has none."], "caution": "Some of these results are doubtful; see the notes after them.", "values": {"electron_mass_mₑ": 0.43, "electron_masses_by_direction_mₑ": {"at 4° from c": 0.38, "at 4° from the normal to the bc plane": 0.45, "along b": 0.49}, "electron_density_of_states_mass_mₑ": 0.43, "effective_density_of_conduction_states_at_300_K_per_cm3": 7e+18, "distance_to_the_next_conduction_band_of_its_spin_eV": 0.99, "hole_mass_mₑ": 6.7, "hole_masses_by_direction_mₑ": {"along b": 5.2, "at 11° from c": 6.2, "at 11° from the normal to the bc plane": 11}, "hole_density_of_states_mass_mₑ": 11, "effective_density_of_valence_states_at_300_K_per_cm3": 8.7e+20, "distance_to_the_next_valence_band_of_its_spin_eV": 0.0}, "structure": {"cell": {"a": 5.584, "b": 4.679, "c": 5.568, "beta": 112.35}, "sites": [["Co", "2a", 0, 0, 0], ["Te", "2d", 0.5, 0, 0.5], ["O", "4e", 0.1768, 0.1795, 0.3658], ["O", "4e", 0.3547, 0.7219, 0.6756]], "relaxed_in": "r²SCAN+U (U = 2.3 eV on Co)", "starting_structure": "a calculated one from the Materials Project"}, "ground_state": {"method": "r²SCAN+U", "program": "dft", "energy_above_hull_meV_per_atom": 0, "magnetic_order": "antiferromagnetic"}, "notes_on_the_results": {"notes": ["The magnetic cell is twice as large as the crystal's primitive cell. That folds the bands, so the next band can be the same one, brought from another wavevector."], "on_the_method": {"known_error": "We have no test on magnets or on bands as narrow as its holes', whose masses depend strongly on the functional and the U, and whose real carriers often hop as small polarons."}}, "run_times": {"this_property": ["r²SCAN+U single point with band energies, 6 runs (24 atoms, 128 k-points, spin-polarised): from 27 s (bands at 64 k-points) to 1.8 min (bands at 320 k-points) on 16 vCPUs (AMD EPYC), summing to 6.0 min.", "BoltzTraP2, band interpolation and Boltzmann transport (24 atoms, 12 bands, 604 irreducible k-points): 26 s on 4 vCPUs (Intel Xeon).", "Together these used 98 vCPU-minutes."]}}